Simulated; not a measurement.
{"formula": "ScRh3Si7", "space_group": "R-3c", "property": "plasma frequency and Fermi velocity", "method": {"name": "r²SCAN", "program": "The DFT code and BoltzTraP2 26.3.1", "known_error": "In our tests on 28 metals, its plasma frequencies missed the measured ones by 13% in the median and were mostly too high, most of all in the magnets Fe and FeSn, at 1.7 and 2.6 times the measured."}, "notes": ["BoltzTraP2 interpolated the bands from 189 irreducible k-points. The sums over the Fermi surface are at 300 K, without spin–orbit coupling. The plasma frequency is Drude's, unscreened. All electrons are taken to have one mean free path λ, which isn't calculated. Correlations that make electrons heavier are left out."], "values": {"plasma_frequency_eV": 1.75, "rms_fermi_velocity_1e5_m_per_s": 3.6, "resistivity_times_mean_free_path_1e-16_ohm_m2": 63.7, "lowest_plasma_frequency_eV": 1.18, "highest_plasma_frequency_eV": 1.97, "resistivity_times_mean_free_path_along_best_axis_1e-16_ohm_m2": 51.0, "resistivity_times_mean_free_path_along_worst_axis_1e-16_ohm_m2": 127}, "structure": {"cell": {"a": 7.528, "c": 19.627}, "sites": [["Sc", "6b", 0, 0, 0], ["Rh", "18e", 0.3227, 0, 0.25], ["Si", "6a", 0, 0, 0.25], ["Si", "36f", 0.0115, 0.2016, 0.1366]], "relaxed_in": "r²SCAN", "starting_structure": "a measured one from the Crystallography Open Database"}, "ground_state": {"method": "r²SCAN", "program": "dft", "energy_above_hull_meV_per_atom": 2, "magnetic_order": "none"}, "notes_on_the_results": {"notes": ["The plasma frequency is 1.97 eV in the ab plane and 1.18 along c, with a root mean square of 1.75.", "The resistivity times λ is 51.0 × 10⁻¹⁶ Ω m² in the ab plane and 127 along c, with a harmonic mean of 63.7."]}, "run_times": {"this_property": ["r²SCAN single point with band energies, 5 runs (22 atoms, 162 k-points): from 10 s (bands at 32 k-points) to 34 s (bands at 320 k-points) on 16 vCPUs (AMD EPYC), summing to 1.9 min.", "BoltzTraP2, band interpolation and Boltzmann transport, 3 runs (22 atoms, 6 bands): from 2 s (32 irreducible k-points) to 4 s (189 irreducible k-points) on 4 vCPUs (AMD EPYC), summing to 8 s.", "Together these used 30 vCPU-minutes."]}}